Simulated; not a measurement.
{"formula": "Cu2ZnGeS4", "space_group": "I-4", "property": "Seebeck coefficient against doping and temperature", "of": {"carriers": "holes"}, "method": {"name": "Boltzmann equation at a constant relaxation time, on r²SCAN's bands with spin–orbit coupling", "program": "The DFT code and BoltzTraP2 26.3.1"}, "notes": ["BoltzTraP2 interpolated the bands from 286 k-points that symmetry leaves distinct, and misses further points near the edges by about 1 meV.", "Each mass is that of one parabolic band with as many holes and the same conductivity or Seebeck coefficient. Those are of the holes alone, and count the undoped crystal's own among them.", "The values without an axis are for grains of all orientations side by side.", "While one sign of carrier conducts, the coefficient depends on how the relaxation time changes with energy, and not on its length. The second set of values has scattering in proportion to the density of states, which in doped crystals missed measurements by more, nearly always falling short, and sometimes had the wrong sign.", "Doping only moves the Fermi level in the static crystal's bands, which is crude at 10²¹ per cm³. Phonon drag and polarons are left out, and whether the crystal can be so doped or so heated isn't calculated.", "The remaining notes are on the crystal's structure and ground state.", "r²SCAN puts Cu's and Ag's filled d levels too high, so such a compound's gap is typically 0.6 to 1.1 eV too narrow, and can close."], "caution": "Some of these results are doubtful; see the notes after them.", "structure": {"cell": {"a": 5.308, "c": 10.526}, "sites": [["Cu", "2a", 0, 0, 0], ["Cu", "2c", 0, 0.5, 0.25], ["Zn", "2b", 0, 0, 0.5], ["Ge", "2d", 0, 0.5, 0.75], ["S", "8g", 0.2423, 0.2501, 0.8729]], "relaxed_in": "r²SCAN", "starting_structure": "a calculated one from the Materials Cloud three-dimensional crystals database, as copied in the data set Massive Atomic Diversity"}, "values": {"net_doping_per_cm3": [1e+18, 1e+19, 1e+20, 1e+21], "seebeck_coefficient_microvolt_per_K": {"300 K": [558, 365, 200, 81], "600 K": [696, 499, 307, 141], "900 K": [630, 561, 366, 183]}, "seebeck_coefficient_with_scattering_by_density_of_states_microvolt_per_K": {"300 K": [426, 236, 98, 39], "600 K": [575, 380, 199, 72], "900 K": [-137, 440, 268, 106]}, "seebeck_coefficient_by_axis_microvolt_per_K": {"a": {"300 K": [571, 376, 203, 82], "600 K": [700, 502, 310, 142], "900 K": [619, 563, 368, 184]}, "c": {"300 K": [538, 347, 193, 80], "600 K": [690, 493, 303, 140], "900 K": [652, 558, 364, 182]}}, "conductivity_over_relaxation_time_1e18_per_ohm_m_s": {"300 K": [0.029, 0.29, 2.7, 25], "600 K": [0.026, 0.25, 2.5, 23], "900 K": [0.025, 0.22, 2.2, 20]}, "conductivity_over_relaxation_time_by_axis_1e18_per_ohm_m_s": {"a": {"300 K": [0.026, 0.26, 2.6, 25], "600 K": [0.025, 0.25, 2.4, 23], "900 K": [0.024, 0.22, 2.1, 20]}, "c": {"300 K": [0.034, 0.33, 2.9, 26], "600 K": [0.027, 0.27, 2.7, 24], "900 K": [0.026, 0.23, 2.3, 21]}}, "undoped_seebeck_coefficient_microvolt_per_K": {"600 K": -498, "900 K": -290}, "undoped_seebeck_coefficient_with_scattering_by_density_of_states_microvolt_per_K": {"600 K": -823, "900 K": -539}, "undoped_seebeck_coefficient_by_axis_microvolt_per_K": {"a": {"600 K": -526, "900 K": -329}, "c": {"600 K": -439, "900 K": -199}}, "undoped_conductivity_over_relaxation_time_1e18_per_ohm_m_s": {"600 K": 0.00027, "900 K": 0.015}, "undoped_conductivity_over_relaxation_time_by_axis_1e18_per_ohm_m_s": {"a": {"600 K": 0.00028, "900 K": 0.016}, "c": {"600 K": 0.00027, "900 K": 0.014}}, "undoped_carriers_of_each_sign_per_cm3": {"600 K": 2400000000000000.0, "900 K": 1.8e+17}, "fermi_level_below_the_valence_band_top_eV": {"300 K": [-0.09, -0.03, 0.05, 0.17], "600 K": [-0.26, -0.14, -0.01, 0.15], "900 K": [-0.46, -0.28, -0.1, 0.11]}, "conductivity_mass_in_electron_masses": {"300 K": [0.97, 0.98, 1.0, 1.1], "600 K": [1.1, 1.1, 1.1, 1.2], "900 K": [1.3, 1.3, 1.3, 1.4]}, "seebeck_mass_in_electron_masses": {"300 K": [1.6, 1.7, 2.1, 2.8], "600 K": [2.4, 2.4, 2.5, 2.8], "900 K": [2.6, 2.6, 2.7, 2.8]}, "highest_power_factor_over_relaxation_time_1e10_W_per_m_K2_s": {"300 K": 17, "600 K": 46, "900 K": 68}, "doping_at_that_power_factor_per_cm3": {"300 K": 7e+20, "600 K": 1e+21, "900 K": 1e+21}, "seebeck_coefficient_at_that_power_factor_microvolt_per_K": {"300 K": 98, "600 K": 141, "900 K": 183}, "with_a_coefficient_of_at_least_100_microvolt_per_K": {"highest_power_factor_over_relaxation_time_1e10_W_per_m_K2_s": {"300 K": 17}, "doping_at_that_power_factor_per_cm3": {"300 K": 7e+20}, "seebeck_coefficient_at_that_power_factor_microvolt_per_K": {"300 K": 100}}, "gap_of_these_bands_eV": 1.01}, "ground_state": {"method": "r²SCAN", "program": "dft", "energy_above_hull_meV_per_atom": 0, "magnetic_order": "none"}, "notes_on_the_results": {"notes": ["The undoped crystal's own electrons and holes change the coefficient by 10 μV/K or more up to 10¹⁸ per cm³ at 900 K, and the second set's often at heavier doping and lower temperature too. Those values hang on the gap, and on giving electrons and holes the same relaxation time. r²SCAN usually makes a gap too narrow. HSE06 gives these bands a gap of 1.91 eV.", "The bands have a gap of 1.01 eV, against a gap of 1.02 eV without spin–orbit coupling.", "Within 0.3 eV of their top, the valence bands have maxima at Γ (one valley), at Γ (one valley, 0.09 eV lower) and at Γ (one valley, 0.11 eV lower).", "The undoped values hang on the gap, and the coefficient above all on the assumption that electrons and holes have the same relaxation time. At 600 K they hold only for a perfect crystal, since a real one's defects can outnumber so few carriers. At 600 K the coefficient can be tens of μV/K off, since the sums count no state over 18 kT from the Fermi level. At 300 K the gap is too wide for the sums to give them.", "The highest power factor is sought among the dopings of 10¹⁷ to 10²¹ per cm³ that give the coefficient the carriers' own sign, and leave the Fermi level within 0.5 eV of the gap. At 600 and 900 K it is still rising at one of those limits. At 300 K its coefficient is under 100 μV/K in size, so the carriers' own conduction of heat would leave a poor thermoelectric."], "on_the_method": {"known_error": "In our only tests with gaps over 1 eV in r²SCAN, on three oxides and TiCoSb, whose gaps reach 2.2 eV, it fell short of all 14 measured coefficients, typically by a third."}}, "run_times": {"this_property": ["r²SCAN+SOC single point with band energies, 3 runs (8 atoms, 75 k-points): from 12 s (bands at 39 k-points) to 27 s (bands at 140 k-points) on 16 vCPUs (AMD EPYC), summing to 65 s.", "r²SCAN+SOC single point with band energies (8 atoms, 75 k-points, bands at 3 k-points): 14 s on 4 vCPUs (AMD EPYC).", "BoltzTraP2, band interpolation and Boltzmann transport (8 atoms, 12 bands, 286 irreducible k-points): 17 s on 4 vCPUs (AMD EPYC).", "BoltzTraP2, band interpolation and search for valleys (8 atoms, 12 bands, 286 irreducible k-points): 20 s on 4 vCPUs (AMD EPYC).", "Together these used 21 vCPU-minutes."]}}